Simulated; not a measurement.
{"formula": "Ni3Si2", "space_group": "Pnma", "property": "relaxed structure and formation energy", "method": {"name": "r²SCAN", "program": "dft", "known_error": "On alloys and other crystals with few anions or none in our tests, it missed measured formation enthalpies by 0.05 eV per atom and volumes by 1.5% on average. Its competing phases and elements may have used any of our builds. Put on one zero, their energies agreed within 0.13 meV per atom in nine of ten, but about one magnetic run in fifty ended in another state."}, "notes": ["A learned potential took the relaxation's first steps, and DFT finished it. No distortion of lower symmetry was looked for, except any that an order of spins or orbitals brings, so the crystal may be unstable against one.", "The hull is built from a list of measured and predicted phases of these elements, in the same method. Most of those were relaxed by a learned potential and then loosely by DFT, which in a few left the potential's cell as it was.", "In our tests the cohesive energies of 22 transition metals missed by 0.4 eV per atom on average, and a compound carries its elements' errors in proportion.", "The states at the Fermi level are averaged over about 0.1 eV.", "A label such as Ni1 counts that element's sites, in the structure's order.", "The formation energy is relative to ferromagnetic fcc Ni and diamond Si."], "structure": {"cell": {"a": 6.433, "b": 4.818, "c": 7.437}, "sites": [["Ni", "4c", 0.0884, 0.25, 0.1304], ["Ni", "8d", 0.2489, 0.5011, 0.3797], ["Si", "4c", 0.4072, 0.25, 0.637], ["Si", "4c", 0.4385, 0.25, 0.0941]], "relaxed_in": "r²SCAN", "before_relaxation": {"source": "a guess, made by putting other elements into another crystal's structure, and relaxing or resizing it with learned potentials", "space_group": "Pnma", "cell": {"a": 6.412, "b": 4.834, "c": 7.425}, "sites": [["Ni", "4c", 0.0894, 0.25, 0.1306], ["Ni", "8d", 0.2494, 0.5018, 0.3791], ["Si", "4c", 0.4085, 0.25, 0.6374], ["Si", "4c", 0.4396, 0.25, 0.0936]]}}, "values": {"formation_energy_eV_per_atom": -0.467, "energy_above_hull_meV_per_atom": 41, "cohesive_energy_eV_per_atom": 5.13, "band_gap_eV": 0.0, "states_at_fermi_level_per_eV_per_atom": 0.51, "unenhanced_sommerfeld_coefficient_mJ_per_K2_per_mol_of_atoms": 1.21, "density_g_per_cm3": 6.69, "volume_Å3_per_atom": 11.53, "magnetic_order": "none", "dimensions_of_bonding": 3, "is_polar": false, "nearest_neighbours_Å": {"Ni–Si": 2.26}, "neighbours": {"Ni1": "5 Si at 2.26 to 2.41 Å and 6 Ni (2 at 2.44, 2 at 2.45 and 2 at 2.50 Å)", "Ni2": "6 Si at 2.33 to 2.73 Å and 5 Ni at 2.40 to 2.50 Å", "Si1": "9 Ni at 2.30 to 2.52 Å", "Si2": "8 Ni (6 at 2.26 to 2.34 and 2 at 2.73 Å)"}, "shortest_distances_of_other_pairs_Å": {"Si–Si": 2.9}, "lowest_mixture_of_other_formulas": [{"formula": "Ni2Si", "space_group": "Pnma", "share_of_atoms": 0.6, "formation_energy_eV_per_atom": -0.529, "structure_is_from": "the Materials Project"}, {"formula": "NiSi", "space_group": "Pnma", "share_of_atoms": 0.4, "formation_energy_eV_per_atom": -0.475, "structure_is_from": "the Materials Project"}], "energy_above_that_mixture_meV_per_atom": 41}, "measured": ["Measured on Ni3Si2 (Cmc21): density 6.72 g/cm³ (X-ray).", "Measured on Ni3Si2 (orthorhombic, Cmc21): density 6.75 g/cm³.", "Measured on Ni3Si2 (orthorhombic, Cmc21): density 6.71 g/cm³ (calculated from X-ray lattice constants).", "Measured on Ni3Si2 (orthorhombic, Cmc21): formation enthalpy -224 kJ/mol (298 K).", "Measured on Ni3Si2 (Cmc21): formation enthalpy -232.3 kJ/mol (298 K).", "Measured on Ni3Si2 (orthorhombic, Cmc21): formation enthalpy -224 kJ/mol, or -0.464 eV/atom (298 K)."], "notes_on_the_results": {"notes": ["Another structure of this formula, one from the Materials Project in space group Cmcm, lies 38 meV per atom below the crystal. That structure has a formation energy of −0.504 eV per atom and 11.1 Å³ per atom, and is listed with 40 atoms in its primitive cell. On its own mesh of k-points, that structure's gap is zero in r²SCAN.", "The relaxed crystal is itself among the listed phases, one built by analogy with a form of Ni₃Sn₂.", "No lower state came from starting with parallel or opposed spins."]}, "run_times": {"relaxation_and_ground_state": ["The learned potential PET-OMat, first guess at the structure, which DFT may not use (20 atoms): 8 s on 4 vCPUs (AMD EPYC).", "r²SCAN single point, 2 runs (20 atoms): 9 s (144 k-points, light settings) and 37 s (54 k-points, spin-polarised) on 4 vCPUs.", "r²SCAN single point, 10 runs (20 atoms): from 15 s to 32 s (both of those: 144 k-points, spin-polarised, light settings) on 16 vCPUs, summing to 3.3 min.", "r²SCAN relaxation, 2 runs (20 atoms): 18 s (180 k-points, 5 steps) and 28 s (400 k-points, 4 steps) on 16 vCPUs (Intel Xeon).", "r²SCAN single point with band energies (20 atoms, 200 k-points, bands at 184 k-points): 45 s on 16 vCPUs (Intel Xeon).", "Together these used 81 vCPU-minutes."]}}